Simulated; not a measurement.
{"formula": "V3Ru", "space_group": "Fm-3m", "property": "Bader charges", "method": {"name": "r²SCAN, with Bader's analysis of the density", "program": "our DFT code", "known_error": "In our tests on over 100 crystals, our DFT code's and VASP's mean charges of an element differed by 0.01 e in the median, and by about 0.3 e at most, in perchlorates, where our DFT code's match a calculation with all the electrons."}, "notes": ["Sites are numbered by element in the order of the structure's list, and are given only where an element's atoms differ by 0.05 e or more.", "A Bader charge is not an oxidation state: in a salt it's usually smaller, and in an alloy it also counts how the atoms share the space.", "Our own script averages the atoms' charges, and gives any maximum of the density on a bond between two like atoms of a non-metal or metalloid to those atoms.", "Electrons between the atoms, as in an electride, count as an atom's unless the density has a maximum there."], "caution": "The crystal's structure or ground state is in some doubt; see the notes after the results.", "structure": {"cell": {"a": 5.945}, "sites": [["V", "4a", 0, 0, 0], ["V", "8c", 0.25, 0.25, 0.25], ["Ru", "4b", 0.5, 0.5, 0.5]], "relaxed_in": "r²SCAN", "starting_structure": "a calculated one from the Materials Project"}, "values": {"mean_charges_e": {"V": 0.62, "Ru": -1.85}, "charges_of_unlike_sites_e": {"V1": 0.41, "V2": 0.72}, "mean_basin_volumes_Å3": {"V": 10.8, "Ru": 20.0}}, "ground_state": {"method": "r²SCAN", "program": "our DFT code", "energy_above_hull_meV_per_atom": 18, "magnetic_order": "none"}, "notes_on_the_results": {"notes": ["The remaining notes are on the crystal's structure and ground state.", "The crystal lies 18 meV per atom above another structure of this formula, one built by analogy with a form of Re₃Ru, in space group Immm."]}, "run_times": {"this_property": ["Our DFT code, r²SCAN single point with Bader charges (4 atoms, 16×16×16 k-mesh): 14 s on 4 vCPUs (Intel Xeon)."]}}